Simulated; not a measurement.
{"formula": "MnTiO3", "space_group": "Cmcm", "property": "magnetic ordering temperature, exchange couplings and magnons", "method": {"name": "r²SCAN+U (U = 1.7 eV on Mn and 1.4 eV on Ti) fit to collinear orders' energies, with a classical Monte Carlo", "program": "The DFT code and UppASD 6.0.2", "known_error": "On oxides and fluorides with a U it was mostly too low, and came within a quarter of the measured ordering temperature for 7 of 9 in our first test but only 1 of 11 in a second, where it gave 0.1 to 2 times the measured one, and it was far too high for a ferromagnetic iodide."}, "notes": ["The couplings are from the energies of collinear orders, with the relaxed crystal held. 15 runs were made, in cells of up to 20 atoms. The k-meshes have 36 to 72 points.", "The magnons are from linear spin-wave theory without anisotropy.", "The Curie–Weiss temperature is much rougher than an ordering temperature, and can have the wrong sign where couplings compete.", "A coupling's neighbours are the number of such pairs that an atom of its first site has, on average.", "With the same couplings, quantum spins S would have mean-field and Curie–Weiss temperatures (S + 1)/S times as large as these classical ones.", "With a U the couplings and magnons may still be too strong. Classical spins order too low, which can hide that in the temperature.", "The remaining notes are on the crystal's structure and ground state.", "In our tests on oxides of divalent Mn or Ni, the gap in r²SCAN with a U was mostly too narrow, by up to 1.8 eV.", "r²SCAN+U can choose the wrong magnetic order, or give one to a crystal that really has none."], "caution": "The crystal's structure or ground state is in some doubt; see the notes after the results.", "structure": {"cell": {"a": 5.413, "b": 10.552, "c": 5.358}, "sites": [["Mn", "4c", 0, 0.087, 0.25], ["Ti", "4c", 0, 0.4352, 0.25], ["O", "4c", 0, 0.2733, 0.25], ["O", "8e", 0.2652, 0, 0]], "relaxed_in": "r²SCAN+U (U = 1.7 eV on Mn and 1.4 eV on Ti)", "starting_structure": "a calculated one from the Open Quantum Materials Database"}, "values": {"neel_temperature_K": 19, "mean_field_temperature_K": 29, "curie_weiss_temperature_K": -27, "model_keeps_the_order": true, "magnon_bandwidth_meV": 3.2, "fastest_magnon_speed_km_per_s": 1.2, "slowest_magnon_speed_km_per_s": 0.88, "mean_spins_with_what_they_induce_μB": {"Mn": 5.0}, "chief_couplings": [{"pair": "Mn–Mn", "distance_Å": 3.25, "neighbours": 2, "spins": "parallel", "J_meV": 0.4}, {"pair": "Mn–Mn", "distance_Å": 5.13, "neighbours": 4, "spins": "opposed", "J_meV": -1.74}, {"pair": "Mn–Mn", "distance_Å": 5.36, "neighbours": 2, "spins": "parallel", "J_meV": -0.05}, {"pair": "Mn–Mn", "distance_Å": 5.41, "neighbours": 2, "spins": "parallel", "J_meV": -0.31}, {"pair": "Mn–Mn", "distance_Å": 5.93, "neighbours": 4, "spins": "opposed", "J_meV": -0.05}, {"pair": "Mn–Mn", "distance_Å": 6.31, "neighbours": 4, "spins": "parallel", "J_meV": 0.04}]}, "measured": ["Measured on MnTiO3 (I, R-3): Curie-Weiss temperature -219 K (magnetic susceptibility).", "Measured on MnTiO3 (MnTiO3 II (corundum structure)): Curie-Weiss temperature -175 K (powder, magnetic susceptibility).", "Measured on MnTiO3 (R-3): Néel temperature 65 K.", "Measured on MnTiO3 (ilmenite, R-3): Néel temperature 64 K.", "Measured on MnTiO3 (I, R-3): Néel temperature 64.04 K (neutron diffraction).", "Measured on MnTiO3 (R-3): highest magnon energy 10.7 meV (at 2 K, by inelastic neutron scattering)."], "ground_state": {"method": "r²SCAN+U", "program": "dft", "energy_above_hull_meV_per_atom": 86, "magnetic_order": "antiferromagnetic"}, "notes_on_the_results": {"notes": ["They are fitted to E = −Σ J e·e over pairs of unit vectors, so a positive J favours parallel spins. There are 6 couplings, out to 6.3 Å, which take in those of longer bonds. The fit misses the energies by 0.02 meV per spin, where those energies span 7.9 meV per spin.", "All of one atom's couplings add up to: Mn +7.42 meV. In such a sum each counts as positive where it favours this order. In the model, parallel spins lie 7.2 meV per spin above this order, with the structure held.", "In the model this order is stable against every small turn, so no spiral, canting or other order lies lower.", "The remaining notes are on the crystal's structure and ground state.", "The crystal lies 86 meV per atom above another structure of this formula, a measured one (COD 9007384) in space group R-3.", "In rougher runs, whose k-points may differ, another magnetic order lies only 1.2 meV per Mn above the one that is given, and has a gap in r²SCAN+U that is about 0.4 eV wider."]}, "run_times": {"this_property": ["r²SCAN+U single point, 12 runs (spin-polarised): from 11 s (10 atoms, 72 k-points) to 33 s (20 atoms, 48 k-points) on 4 vCPUs (Intel Xeon), summing to 4.6 min.", "r²SCAN+U single point, 3 runs (20 atoms, spin-polarised): from 7 s (36 k-points) to 20 s (48 k-points) on 16 vCPUs, summing to 38 s.", "UppASD, classical Heisenberg Monte Carlo temperature scan with the model's ground state and spin waves (4 spins and 36 couplings per cell, supercells of some thousands of spins): 26 s on 16 vCPUs (AMD EPYC).", "Together these used 35 vCPU-minutes."]}}